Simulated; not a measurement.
{"formula": "MgCdSe2", "space_group": "P3m1", "property": "Bader charges", "method": {"name": "r²SCAN+rVV10, with Bader's analysis of the density", "program": "our DFT code", "known_error": "In our tests on over 100 crystals, our DFT code's and VASP's mean charges of an element differed by 0.01 e in the median, and by about 0.3 e at most, in perchlorates, where our DFT code's match a calculation with all the electrons."}, "notes": ["Sites are numbered by element in the order of the structure's list, and are given only where an element's atoms differ by 0.05 e or more.", "A Bader charge is not an oxidation state: in a salt it's usually smaller, and in an alloy it also counts how the atoms share the space.", "Our own script averages the atoms' charges, and gives any maximum of the density on a bond between two like atoms of a non-metal or metalloid to those atoms.", "The remaining notes are on the crystal's structure and ground state.", "The gap in r²SCAN+rVV10 is typically 20 to 30% too narrow, by our tests."], "caution": "The crystal's structure or ground state is in some doubt; see the notes after the results.", "structure": {"cell": {"a": 4.071, "c": 6.84}, "sites": [["Mg", "1a", 0, 0, 0], ["Cd", "1b", "1/3", "2/3", 0.4689], ["Se", "1b", "1/3", "2/3", 0.8419], ["Se", "1c", "2/3", "1/3", 0.2776]], "relaxed_in": "r²SCAN+rVV10", "starting_structure": "a calculated one from the Alexandria database"}, "values": {"mean_charges_e": {"Mg": 1.67, "Cd": 0.8, "Se": -1.24}, "charges_of_unlike_sites_e": {"Se1": -1.35, "Se2": -1.13}, "mean_basin_volumes_Å3": {"Mg": 6.5, "Cd": 21.5, "Se": 35.1}}, "ground_state": {"method": "r²SCAN+rVV10", "program": "our DFT code", "energy_above_hull_meV_per_atom": 72, "magnetic_order": "none"}, "notes_on_the_results": {"notes": ["The remaining notes are on the crystal's structure and ground state.", "Another structure of this formula, one built by analogy in space group P-4m2, lies 58 meV per atom below the crystal."]}, "run_times": {"this_property": ["Our DFT code, r²SCAN+rVV10 single point with Bader charges (4 atoms, 450 k-points): 20 s on 4 vCPUs (Intel Xeon)."]}}